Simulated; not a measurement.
{"formula": "Sc4Ag3Ga", "space_group": "R-3m", "property": "electric field gradients and quadrupole couplings", "method": {"name": "r²SCAN", "program": "dft", "known_error": "In our tests on 74 crystals, 83 quadrupole couplings of various elements lay typically 10% from the measured ones, and within 25% four times in five, though small ones can be far off."}, "notes": ["The gradients are for atoms at rest. Vzz is the tensor's principal value of largest size. A coupling is the size of eQVzz/h, for the isotope's tabulated quadrupole moment Q (Stone, IAEA, INDC(NDS)-0833, 2021). A site's number counts its element's sites in the structure's order."], "caution": "Some of these results are doubtful; see the notes after them.", "structure": {"cell": {"a": 4.805, "c": 23.604}, "sites": [["Sc", "6c", 0, 0, 0.1266], ["Sc", "6c", 0, 0, 0.3764], ["Ag", "3a", 0, 0, 0], ["Ag", "6c", 0, 0, 0.2515], ["Ga", "3b", 0, 0, 0.5]], "relaxed_in": "r²SCAN", "starting_structure": "a guess, made by putting other elements into a known structure and scaling its cell"}, "values": {"sites": {"Sc1": {"Vzz_1e21_V_per_m2": -0.16, "asymmetry": 0.0, "isotope": "45Sc", "quadrupole_coupling_size_MHz": 0.875, "highest_NQR_line_MHz": 0.187}, "Sc2": {"Vzz_1e21_V_per_m2": 0.02}, "Ag1": {"Vzz_1e21_V_per_m2": -1.78, "asymmetry": 0.0}, "Ag2": {"Vzz_1e21_V_per_m2": 0.16, "asymmetry": 0.0}, "Ga": {"Vzz_1e21_V_per_m2": -0.33, "asymmetry": 0.0, "Vzz_axis": "along c (towards a neighbouring Sc)", "isotope": "69Ga", "quadrupole_coupling_size_MHz": 1.37, "highest_NQR_line_MHz": 0.684}}}, "ground_state": {"method": "r²SCAN", "program": "dft", "energy_above_hull_meV_per_atom": 12, "magnetic_order": "none"}, "notes_on_the_results": {"notes": ["By Löwdin's projections, Ga's p orbital along the axis of Vzz holds 1.04 electrons, and the two across it 1.03 each on average. These counts move charge from anions to cations, so they compare only between sites with like neighbours, and to about 0.03 electron. In our tests an imbalance of under 0.2 electron followed the gradient poorly.", "At Sc1, Sc2, Ag1 and Ag2, a coarser mesh of k-points may change the gradient by up to a quarter, or by 0.04 × 10²¹ V/m² where it is small.", "At Sc2 the asymmetry comes out as 0.00, and 45Sc's coupling and highest NQR line as 0.124 and 0.027 MHz. Only Vzz is given as a value, and it shows only that the gradient is near zero, since in a metal so small a one may be mostly the k-mesh's noise."]}, "run_times": {"this_property": ["r²SCAN single point with electric field gradients, 2 runs (8 atoms): 7 s (1,323 k-points) and 24 s (2,916 k-points) on 16 vCPUs (Intel Xeon).", "r²SCAN single point (8 atoms, 500 k-points): 19 s on 4 vCPUs (Intel Xeon).", "Together these used 9.5 vCPU-minutes."]}}